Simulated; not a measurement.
{"formula": "MgInUCl6", "space_group": "P-31c", "property": "refractive index and optical absorption", "method": {"name": "r²SCAN+U by independent particles, moved to HSE06's gap, without excitons, local fields, phonons or spin–orbit coupling", "program": "dft", "known_error": "We have no test on magnets, and in our tests on 54 other crystals with direct gaps over 1.2 eV, it missed the refractive index measured below the gap by 3% on average."}, "notes": ["In a magnet one shift for all transitions is crude, and those within an ion's own shell, which colour many such crystals, are missing. With uranium, spin–orbit coupling could lower the edge by anything from almost nothing to about 1.2 eV, and no value from this spectrum is corrected for that. If p, d or f levels of uranium form a band edge, spin–orbit coupling mixes them, which can brighten a weak or forbidden transition, though not one that parity forbids. r²SCAN+U misplaces the f levels of uranium, so the transitions from or to them are unreliable.", "Spin–orbit coupling, which is left out, splits a partly filled f shell, and may change the gap and this spectrum markedly.", "The onsets share the error of HSE06's gap. We have no test on such magnets, and in our tests on four magnetic dioxides of actinides HSE06 missed the measured gap by 0.3 eV on average.", "The remaining notes are on the crystal's structure and ground state.", "The ground state's moments on uranium are the spins alone, without the orbital moments that spin–orbit coupling brings. The real moments on uranium, and their order, may be quite different, or they may vanish.", "In our tests on UO₂, CeO₂ and CeF₃, the gap in r²SCAN+U was about 1 to 3 eV too narrow (against the measured gaps in Chen and Kaltsoyannis, J. Phys. Chem. C 126, 11426, 2022; Lukens et al., Chemical Science, 2023; and Itoh et al., Journal of Luminescence, 2009).", "With spin–orbit coupling a gap in r²SCAN+U is usually too narrow, so it needn't be nearer the real one than the gap without.", "r²SCAN+U can choose the wrong magnetic order, or give one to a crystal that really has none."], "caution": "The crystal's structure or ground state is in some doubt; see the notes after the results.", "values": {"refractive_index_at_long_wavelengths": 1.8, "electronic_permittivity": 3.25, "refractive_index_at_589_nm": 1.86, "refractive_index_at_589_nm_by_polarisation": {"across c": 1.87, "along c": 1.85}, "birefringence_at_long_wavelengths": 0.018, "birefringence_at_589_nm": 0.022, "abbe_number": 16, "onset_of_direct_absorption_at_1_per_μm_eV": 3.07, "onset_above_band_gap_eV": 0.02, "onset_of_direct_absorption_at_10_per_μm_eV": 3.4, "direct_absorption_at_589_nm_per_μm": 0, "efficiency_of_an_ideal_solar_cell_0.5_μm_thick_by_direct_absorption_percent": 3.7}, "structure": {"cell": {"a": 6.941, "c": 13.519}, "sites": [["Mg", "2c", "1/3", "2/3", 0.25], ["In", "2b", 0, 0, 0], ["U", "2d", "2/3", "1/3", 0.25], ["Cl", "12i", 0.0276, 0.3836, 0.1407]], "relaxed_in": "r²SCAN+U (U = 1 eV on uranium)", "starting_structure": "a calculated one from the Alexandria database"}, "ground_state": {"method": "r²SCAN+U", "program": "dft", "energy_above_hull_meV_per_atom": 54, "magnetic_order": "ferromagnetic", "kind_of_order_is_decided_in_this_method": false}, "notes_on_the_results": {"notes": ["Every transition is moved up by 0.59 eV, which makes the least direct gap 3.07 eV, as in HSE06. That is also its band gap, to within 0.02 eV.", "The transition across r²SCAN+U's least direct gap, at Γ, is weak: its Kane energy 2|p|²/m is 0.15 eV, as a mean over polarisations (0.22 across c and 0.00 along c). That is summed over the 5 transitions within about 0.03 eV of the lowest. The first transition at that point whose mean Kane energy is 1 eV or more lies 1.86 eV higher.", "The polarisations' onsets lie close together: their spread, from where one reaches 1 per μm to where all do, is 0.01 eV.", "Up to 10 eV, the mean ε₂, smoothed by 0.1 eV, has peaks of 1.1 at 3.5 eV, 3.6 at 5.5 eV and 4.0 at 7.4 eV.", "Sunlight (AM1.5G) offers 1.6 mA/cm² above the band gap of 3.05 eV, of which a film 500 nm thick on a mirror, with no reflection at its front, absorbs 1.5. With only the radiative loss of a perfect absorber with that gap, a film's efficiency would be 3.7%.", "The remaining notes are on the crystal's structure and ground state.", "The magnetic order is undecided, since the lowest states are too close to rank with confidence.", "The gap depends on the order: in r²SCAN+U and on the same k-points, another state, with opposed spins and no net moment, has a gap that is 0.06 eV wider."]}, "run_times": {"this_property": ["HSE06 single point with band energies (18 atoms, 18 k-points, bands at 3 k-points, spin-polarised): 5.8 min on 16 vCPUs (Intel Xeon).", "HSE06 single point with band energies (18 atoms, 18 k-points, bands at 3 k-points, spin-polarised): 3.0 min on 32 vCPUs (Intel Xeon).", "PBEsol+U single point, 8 runs (18 atoms, 12 k-points, spin-polarised): 24 s to 12 min each on 4 vCPUs (Intel Xeon), summing to 60 min.", "PBEsol+U single point (18 atoms, 12 k-points, spin-polarised): 35 s on 16 vCPUs (Intel Xeon).", "PBEsol+U search for the lowest filling of the orbitals (18 atoms, 12 k-points, spin-polarised, light settings): 14 min on 4 vCPUs (Intel Xeon).", "r²SCAN+U single point with independent-particle optics, 2 runs (18 atoms, 75 k-points, spin-polarised): 55 s (1 k-point for the optics, 59 empty bands) and 6.9 min (122 empty bands, k·p interpolation between the k-points) on 16 vCPUs (Intel Xeon).", "Together these used 10 vCPU-hours."]}}